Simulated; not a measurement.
{"formula": "HfS2", "space_group": "P-3m1", "property": "point defect", "of": {"defect": "W on Hf's site"}, "method": {"name": "HSE06 supercell at one k-point, with the atoms relaxed from where r²SCAN+rVV10 left them after a search in PBEsol, and corrected for its size, with r²SCAN+rVV10's changes of energy in a larger supercell of 108 atoms", "program": "VASP 6.6.1, with our DFT code for the band gap and the permittivities, and pydefect 0.10.1 for the correction", "known_error": "Twelve levels of V to Ni in five semiconductors, none an oxide or halide, lay 0.2 eV too near the valence band on average and up to 0.75; those tests had no larger supercell, no relaxation in the hybrid and no 4d or 5d guest. This method failed a later check on impurities of many sorts, though it would have passed without the cases in Ge. It missed 11 of 52 measured levels, and we allowed at most a fifth. With each missed one put at a band edge, it was off by 17% of the gap on average, and a guess of mid-gap by 24%. That leaves out 54 more, which it hadn't settled or hadn't been run for. Of the 33 in hosts other than Ge it missed 2, and was off by 9%, against that guess's 24%."}, "notes": ["Charges from +2 to −2 were calculated, in a supercell of 54 atoms whose images lie 10.9 Å apart. There, at one mean-value k-point, away from Γ, VASP relaxed 21 defect structures with PBEsol, and then, with r²SCAN+rVV10, the best at each charge that the defect held. A relaxation stops, often at its first step in the second functional, once it is predicted to gain under 4 meV more in the first or 8 meV in the second, and that gain is counted. One that runs out of steps may have up to 50 meV left. The size correction (after Kumagai and Oba) uses a static permittivity of 5 to 36 by axis.", "Where W has a partly filled d or f shell, its levels are less sure, since its starting structures and spins come from semilocal functionals, and a hybrid too can misplace such a shell.", "Each charge's spin was chosen at a k-point that splits degenerate levels, and in PBEsol unless another came close there, so a higher one may be the true one. Only the nearest neighbours are listed, so longer bonds may be left out.", "Spin–orbit coupling is left out, though it is strong in the 5d shell of W, so any level or spin that involves that shell is less sure.", "The remaining notes are on the crystal's structure and ground state.", "The gap in r²SCAN+rVV10 is typically 20 to 30% too narrow, by our tests."], "caution": "The crystal's structure or ground state is in some doubt; see the notes after the results.", "values": {"host_band_gap_eV": 1.88, "stable_charges": [2, 1, 0, -1], "transition_levels": [{"charges": "+2/+1", "above_valence_band_eV": 0.36, "below_conduction_band_eV": 1.52}, {"charges": "+1/0", "above_valence_band_eV": 0.73, "below_conduction_band_eV": 1.14}, {"charges": "0/-1", "above_valence_band_eV": 1.11, "below_conduction_band_eV": 0.77}], "capture_of_a_carrier": {"charge_before": -1, "captures": "hole", "zero_phonon_line_eV": 1.11, "relaxation_energy_eV": 0.4, "mean_phonon_energy_meV": 33, "huang_rhys_factor": 12.2, "classical_barrier_to_nonradiative_capture_eV": 0.31, "emission_peak_if_radiative_eV": 0.71, "emission_width_at_300_K_eV": 0.36}}, "structure": {"cell": {"a": 3.63, "c": 5.88}, "sites": [["Hf", "1a", 0, 0, 0], ["S", "2d", "1/3", "2/3", 0.2445]], "relaxed_in": "r²SCAN+rVV10", "starting_structure": "a calculated one from the Materials Project"}, "ground_state": {"method": "r²SCAN+rVV10", "program": "our DFT code", "energy_above_hull_meV_per_atom": 0, "magnetic_order": "none"}, "notes_on_the_results": {"notes": ["VASP then relaxed the perfect cell and five of the defect's structures in HSE06, on the same lattice but without dispersion forces. The perfect cell's atoms moved by up to 0.01 Å, which gained 0.01 eV, and the defect's structures were given the same moves beforehand. The valence-band top is the perfect cell's highest level, moved by r²SCAN's step from its k-point to the true top. The gap of 1.88 eV is HSE06's by our DFT code on r²SCAN's structure, plus the 0.02 eV by which relaxing widened it at the cell's k-point. These values leave out spin–orbit coupling, which hardly changes the ground state's gap.", "With r²SCAN+rVV10, VASP also relaxed the states that are stable or nearly so in a larger supercell, of 108 atoms whose images lie 13.9 Å apart, and corrected them likewise. That changed their energies by −0.20 eV at +2, −0.02 eV at +1, +0.09 eV at 0 and −0.09 eV at −1. HSE06 wasn't run in that cell, and its energies at those charges are given the same changes. A still larger cell might move a level by up to as much again, either way.", "As the Fermi level rises through the gap, the defect's charge goes from +2 to +1, then 0, then −1. (+2/+1) lies 0.36 eV above the valence-band top and 1.52 eV below the conduction-band bottom. (+1/0) lies 0.73 eV above the valence-band top and 1.14 eV below the conduction-band bottom. (0/−1) lies 1.11 eV above the valence-band top and 0.77 eV below the conduction-band bottom.", "Counting from the valence-band top, the study from r²SCAN+rVV10's energies, in HSE06's gap of 1.86 eV on r²SCAN's structure, has (+2/+1) at 0.54 eV; (+1/0) at 0.82 eV; (0/−1) at 1.13 eV.", "At a charge of +2, it has 6 S at 2.28 to 2.53 Å, where Hf had 6 S at 2.54 Å, and lies 0.3 Å off the site. At a charge of +1, with one unpaired electron and 83% of the atoms' spin on one W, it has 6 S at 2.28 to 2.52 Å, where Hf had 6 S at 2.54 Å. At a charge of 0, with two unpaired electrons and 87% of the atoms' spin on one W, it has 6 S at 2.44 to 2.49 Å, where Hf had 6 S at 2.54 Å. At a charge of −1, with three unpaired electrons and 87% of the atoms' spin on one W, it has 6 S at 2.50 Å, where Hf had 6 S at 2.54 Å.", "The defect's own relaxation in HSE06 gained 0.02 eV at +2, 0.01 eV at +1, 0.01 eV at 0, 0.00 eV at −1 and 0.14 eV at −2.", "At a charge of −1 the defect can capture a hole from the valence-band top, which frees 1.11 eV. The atoms then move, by 1.9 amu^½ Å in mass-weighted distance, and give 0.40 eV to phonons, so the emission peaks at 0.71 eV. Of that relaxation, 0.22 eV is the correction for the cell's size, mostly for the ions' polarisation beyond it. The motion and its forces are only those within the cell. By the forces that set off that motion, the phonons' mean energy is 33 meV, and so the Huang–Rhys factor is 12. That makes the band 0.27 eV wide at half its height in the cold, and 0.36 eV at 300 K. The two states' parabolas cross 0.31 eV up, which is the classical barrier to capture without light. Any error in HSE06's gap passes into these energies. Stiff modes rule the phonons' mean energy, so the Huang–Rhys factor is a lower bound. This isn't the light of a transition within W's own d or f shells, which wasn't calculated. In our one test, HSE06 put the emission of C in GaN 0.6 eV too low.", "The functionals r²SCAN+rVV10, HSE06 and DD-RSH-CAM agree that this defect can turn positive (a donor level) or negative (an acceptor level), and that it is stable at a charge of +2, +1, 0 and −1. A level counts here however deep it is, and needn't dope the crystal. Of the levels that can be compared, (+2/+1) differs most: r²SCAN+rVV10, HSE06 and DD-RSH-CAM put it 29%, 19% and 19% of the way up their gaps, and differ by 10% of the gap. These results aren't independent: each hybrid starts from r²SCAN+rVV10's structures and spins and tries no other charge, and r²SCAN+rVV10 takes HSE06's band edges.", "The remaining notes are on the crystal's structure and ground state.", "Only estimates put some other structures of this formula higher, so one may still be lower. They rest on stored DFT results in our DFT code's r²SCAN, shifted by a fit to the scale of our DFT code's r²SCAN+rVV10. Only the shift depends on structures that a learned potential relaxed."]}, "run_times": {"this_property": ["Our DFT code, r²SCAN single point, 2 runs (3 atoms): 3 s (196 k-points) and 5 s (700 k-points) on 4 vCPUs (AMD EPYC).", "Our DFT code, r²SCAN single point with band energies, 3 runs (3 atoms): from 4 s (320 k-points, bands at 4 k-points) to 6 s (196 k-points, bands at 119 k-points) on 4 vCPUs (AMD EPYC), summing to 15 s.", "Our DFT code, HSE06 single point with band energies (3 atoms, 288 k-points, bands at 4 k-points): 27 s on 16 vCPUs (AMD EPYC).", "Our DFT code, r²SCAN DFPT Γ-point phonons, permittivity and Born charges with their ground state (3 atoms, 288 k-points, further k-points of its own for the field's response): 22 s on 4 vCPUs (AMD EPYC).", "pydefect, finite-size charge corrections, 27 runs: 2 to 3 s each on 4 vCPUs, summing to 61 s.", "Its runs, timed or not, include those on the perfect crystal, and the semilocal search for the defect's structures."]}}